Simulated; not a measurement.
{"formula": "NbCoAu", "space_group": "I4mm", "property": "relaxed structure and formation energy", "method": {"name": "r²SCAN", "program": "our DFT code", "known_error": "On magnetic metals in our tests, it missed measured formation enthalpies by 0.08 eV per atom and volumes by 2% on average. Its competing phases and elements may have used any of our builds. Put on one zero, their energies agreed within 0.13 meV per atom in nine of ten, but about one magnetic run in fifty ended in another state."}, "notes": ["A learned potential took the relaxation's first steps, and DFT finished it. No distortion of lower symmetry was looked for, except any that an order of spins or orbitals brings, so the crystal may be unstable against one.", "The values with spin–orbit coupling rest on a further run, with no atom moved and the spins started along c. All the others leave it out. In our tests on six compounds, our DFT code and VASP differed by 0.01 eV per atom on average in the coupling's effect on the formation energy.", "The hull is built from a list of measured and predicted phases of these elements, in the same method. Most of those were relaxed by a learned potential and then loosely by DFT, which in a few left the potential's cell as it was.", "In our tests the cohesive energies of 22 transition metals missed by 0.4 eV per atom on average, and a compound carries its elements' errors in proportion.", "The states at the Fermi level are averaged over about 0.1 eV.", "The formation energy is relative to bcc Nb, ferromagnetic fcc Co (lower in r²SCAN than its usual form) and fcc Au.", "Our list of phases has no other structure of this formula, so none was compared.", "r²SCAN puts the magnetic metals Cr, Fe and Co too low in energy beside many of their compounds, so one that has been made can seem unstable, most of all where that element is among its competing phases. In our tests, the formation energies of CoSb, Co₂P, Zr₂Co, HfCo₂, FeGe, FeSi and Cr₃Si lay about 0.1 to 0.2 eV per atom above measured ones, but those of Pt's alloys with Cr or Fe (CrPt₃, FePt, FePt₃ and Fe₃Pt) lay about as far below.", "r²SCAN can give a metal moments that are too large, or that the real one lacks, and can choose the wrong order."], "caution": "Some of these results are doubtful; see the notes after them.", "values": {"formation_energy_eV_per_atom": -0.064, "energy_above_hull_meV_per_atom": 62, "cohesive_energy_eV_per_atom": 4.92, "band_gap_eV": 0.0, "states_at_fermi_level_per_eV_per_atom": 0.33, "unenhanced_sommerfeld_coefficient_mJ_per_K2_per_mol_of_atoms": 0.77, "density_g_per_cm3": 12.59, "volume_Å3_per_atom": 15.33, "magnetic_order": "antiferromagnetic", "kind_of_order_is_decided_in_this_method": true, "net_moment_μB_per_formula_unit": 0.0, "formation_energy_with_spin_orbit_eV_per_atom": -0.089, "band_gap_with_spin_orbit_eV": 0.0, "states_at_fermi_level_with_spin_orbit_per_eV_per_atom": 0.32, "dimensions_of_bonding": 3, "is_polar": true, "nearest_neighbours_Å": {"Nb–Co": 2.62, "Nb–Au": 2.72}, "neighbours": {"Nb": "5 Co (4 at 2.62 and 1 at 3.07 Å), 5 Au (1 at 2.72 and 4 at 2.80 Å) and 4 Nb at 3.27 Å", "Co": "5 Nb (4 at 2.62 and 1 at 3.07 Å) and 5 Au (4 at 2.75 and 1 at 2.82 Å)", "Au": "5 Nb (1 at 2.72 and 4 at 2.80 Å), 5 Co (4 at 2.75 and 1 at 2.82 Å) and 4 Au at 3.27 Å"}, "shortest_distances_of_other_pairs_Å": {"Co–Co": 3.27}, "lowest_mixture_of_other_formulas": [{"formula": "NbAu2", "space_group": "P6/mmm", "share_of_atoms": 0.5, "formation_energy_eV_per_atom": -0.168, "structure_is_from": "the Materials Project"}, {"formula": "NbCo", "space_group": "Pm-3m", "share_of_atoms": 0.333, "formation_energy_eV_per_atom": -0.127, "structure_is_from": "the Materials Project"}, {"formula": "Co", "share_of_atoms": 0.167}], "energy_above_that_mixture_meV_per_atom": 62}, "structure": {"cell": {"a": 3.268, "c": 8.613}, "sites": [["Nb", "2a", 0, 0, 0], ["Co", "2a", 0, 0, 0.3562], ["Au", "2a", 0, 0, 0.6837]], "relaxed_in": "r²SCAN", "before_relaxation": {"source": "a calculated one from the Alexandria database", "space_group": "I4mm", "cell": {"a": 3.263, "c": 8.788}, "sites": [["Nb", "2a", 0, 0, 0], ["Co", "2a", 0, 0, 0.37], ["Au", "2a", 0, 0, 0.6891]]}}, "notes_on_the_results": {"notes": ["In its magnetic order, a distortion strains the crystal by up to 1.6%, which is averaged out in the structure that is given."]}, "run_times": {"relaxation_and_ground_state": ["The learned potential PET-OMat, first guess at the structure, which DFT may not use (3 atoms): 15 s on 4 vCPUs (Intel Xeon).", "Our DFT code, r²SCAN single point, 6 runs: from 8 s (3 atoms, 972 k-points, light settings) to 34 s (6 atoms, 576 k-points, spin-polarised, light settings) on 4 vCPUs (Intel Xeon), summing to 1.9 min.", "Our DFT code, r²SCAN single point, 6 runs (spin-polarised): from 7 s (6 atoms, 576 k-points, light settings) to 61 s (6 atoms, 2,304 k-points) on 16 vCPUs, summing to 2.7 min.", "Our DFT code, r²SCAN relaxation (3 atoms, 864 k-points, spin-polarised, 6 steps): 28 s on 4 vCPUs (Intel Xeon).", "Our DFT code, r²SCAN relaxation, 3 runs (spin-polarised): from 11 s (3 atoms, 4,608 k-points, 4 steps) to 22 s (6 atoms, 480 k-points, 6 steps) on 16 vCPUs, summing to 53 s.", "Our DFT code, r²SCAN single point with band energies (6 atoms, 2,304 k-points, bands at 593 k-points, spin-polarised): 31 s on 16 vCPUs (AMD EPYC).", "Our DFT code, r²SCAN single point with density of states (6 atoms, 240 k-points, 1,920-point k-mesh for the density of states, spin-polarised): 25 s on 16 vCPUs (Intel Xeon).", "Our DFT code, r²SCAN+SOC single point with density of states (6 atoms, 240 k-points, 1,920-point k-mesh for the density of states): 49 s on 16 vCPUs (Intel Xeon).", "Together these used 96 vCPU-minutes."]}}